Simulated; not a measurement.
{"formula": "HfTiFe2", "space_group": "P4/mmm", "property": "orbital make-up of the electronic states", "method": {"name": "r²SCAN, with Löwdin's projections of the states", "program": "our DFT code", "known_error": "In our tests on 61 crystals, our DFT code and VASP agreed within 0.05 eV on a centre and 1 point on a share nine times in ten, but another choice of orbitals often changes a share by 10 to 60% of itself, and typically moves a centre by 0.1 eV, or by 0.3 for an early metal's d and 0.7 for a metal's p."}, "notes": ["Our DFT code projects the states on free atoms' orbitals, made orthogonal by Löwdin's method, and our own script averages over energy, so counts and shares are approximate.", "A shell's centre is the mean energy of the middle 80% of its filled states, over all its element's atoms, and its marks are the means around their 10% and 90% points. Its count includes its share of the bonds, so a formally empty shell has one too.", "Energies are from the Fermi level, and states are counted down to −12 eV, or −17 for Hf 5d and Ti 3d. A shell may have gaps between its marks, so its centre is a mean and needn't be a level. Weight in a distant band can pull a mark far out, and the centre too.", "Densities of states are of both spins, and are converged to about 5%, except beside narrow peaks and in dips. Those at the Fermi level are averaged over about 0.1 eV, so beside a steep edge they take in its tail.", "The rest of the states lies in shells that aren't named, such as most elements' outer s, or in no orbital, as between the atoms. Most metals' empty p shells aren't projected on, so their neighbours' counts and shares take in part of that weight.", "These states are calculated without spin–orbit coupling, which would split Hf 5d.", "The remaining notes are on the crystal's structure and ground state.", "r²SCAN puts the magnetic metals Cr, Fe and Co too low in energy beside many of their compounds, so one that has been made can seem unstable, most of all where that element is among its competing phases."], "structure": {"cell": {"a": 3.034, "c": 6.071}, "sites": [["Hf", "1a", 0, 0, 0], ["Ti", "1b", 0, 0, 0.5], ["Fe", "2h", 0.5, 0.5, 0.2634]], "relaxed_in": "r²SCAN", "starting_structure": "a calculated one from the Alexandria database"}, "values": {"filled_shells": {"Hf 5d": {"electrons_per_atom": 3.2, "centre_eV": -2.85, "lower_mark_eV": -4.5, "upper_mark_eV": -1.3}, "Ti 3d": {"electrons_per_atom": 2.9, "centre_eV": -2.41, "lower_mark_eV": -3.9, "upper_mark_eV": -1.2}, "Fe 3d": {"electrons_per_atom": 7.0, "centre_eV": -2.02, "lower_mark_eV": -3.4, "upper_mark_eV": -1.2}}, "states_at_the_fermi_level_per_eV_per_atom": 0.17, "mean_states_per_eV_per_atom_in_ranges_from_the_fermi_level": {"−1.5 to 0 eV": 0.86, "−0.3 to 0 eV": 0.16, "0 to 0.3 eV": 0.26, "0 to 1.5 eV": 1.31}, "shares_at_the_fermi_level_percent": {"Fe 3d": 40, "Ti 3d": 22, "Hf 5d": 18, "the rest": 20}, "states_at_the_fermi_level_per_eV_per_atom_of_its_element": {"Hf 5d": 0.13, "Ti 3d": 0.15, "Fe 3d": 0.14}}, "ground_state": {"method": "r²SCAN", "program": "our DFT code", "energy_above_hull_meV_per_atom": 69, "magnetic_order": "none"}, "notes_on_the_results": {"notes": ["Within 1.5 eV of the Fermi level the density of states, per eV and atom and averaged over about 0.1 eV, is highest (3.10) at the lower end of that range. Within 1.5 eV of the Fermi level it is lowest (0.14) at −0.05 eV."]}, "run_times": {"this_property": ["Our DFT code, r²SCAN single point with density of states (4 atoms, 864 k-points, 5,324-point k-mesh for the density of states): 26 s on 4 vCPUs (AMD EPYC)."]}}